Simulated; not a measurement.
{"formula": "AgBO2", "space_group": "Cc", "property": "point defect", "of": {"defect": "O vacancy", "site": ["O", "4a", 0.2612, 0.1445, 0.7315]}, "method": {"name": "DD-RSH-CAM supercell at one k-point, with the atoms held where r²SCAN left them after a search in PBEsol, and corrected for its size", "program": "VASP 6.6.1, with our DFT code for the band gap and the permittivities, and pydefect 0.10.1 for the correction", "known_error": "Seven anion vacancies' levels were 0.2 eV from measured ones on average."}, "notes": ["Charges from +2 to 0 were calculated, in a supercell of 72 atoms whose images lie 10.4 Å apart. There, at one mean-value k-point, away from Γ, VASP relaxed five defect structures with PBEsol, and then, with r²SCAN, the best at each charge that the defect held. A relaxation stops, often at its first step in the second functional, once it is predicted to gain under 4 meV more in the first or 8 meV in the second, and that gain is counted. One that runs out of steps may have up to 50 meV left. The size correction (after Kumagai and Oba) uses a static permittivity of 4.4 to 7.5 by axis. Of two sites it is on the one that is lowest at a charge of +2, by 1.66 eV in PBEsol. Its other charges were started only there, and on another site its levels may differ.", "In our tests on nine oxides of Zn, Cd or main-group metals, DD-RSH-CAM's gap was always wider than the measured one, by 0.7 eV on average. So this gap may be too wide, and levels may lie nearer one edge or both than is given.", "The remaining notes are on the crystal's structure and ground state.", "r²SCAN puts Cu's and Ag's filled d levels too high, so such a compound's gap is typically 0.8 to 1.5 eV too narrow, and can close."], "caution": "Some of these results are doubtful; see the notes after them.", "values": {"host_band_gap_eV": 4.57, "stable_charges": [0], "further_charges_may_be_stable": true, "transition_levels": []}, "structure": {"cell": {"a": 4.263, "b": 12.31, "c": 4.413, "beta": 99.51}, "sites": [["Ag", "4a", 0, 0.2405, 0], ["B", "4a", 0.1445, 0.0493, 0.6115], ["O", "4a", 0.0832, 0.0366, 0.2938], ["O", "4a", 0.2612, 0.1445, 0.7315]], "relaxed_in": "r²SCAN", "starting_structure": "a calculated one from the Open Quantum Materials Database"}, "ground_state": {"method": "r²SCAN", "program": "our DFT code", "energy_above_hull_meV_per_atom": 63, "magnetic_order": "none"}, "notes_on_the_results": {"notes": ["VASP then ran DD-RSH-CAM on one of the defect's structures and on the perfect cell, with the atoms held. Those are the states that were stable in r²SCAN or might become so, and the hybrid hasn't tested any other charge. The valence-band top is the perfect cell's highest level, moved by r²SCAN's step from its k-point to the true top, and the gap of 4.6 eV is DD-RSH-CAM's by our DFT code. DD-RSH-CAM's share of exact exchange falls from 100% at short range to 30% at long range, which is the inverse of the crystal's electronic permittivity, and is half way between at 0.4 Å.", "The defect is neutral at every Fermi level, with no level found in the gap. No positive state was found to be stable in the gap. No negative state was found to be stable in the gap.", "Counting from the valence-band top, the study from r²SCAN's energies, in HSE06's gap of 2.8 eV, has no level in the gap.", "At a charge of 0, its nearest B (at first 1.35 Å away) moves about 0.25 Å inwards.", "At a charge of 0, DD-RSH-CAM leaves a force of 1.3 eV/Å, net of any in the perfect cell, on an atom, so that state might gain up to some tenths of an eV by relaxing.", "No run was made at a negative charge, since the search stops where PBEsol shows no level of the defect's own for more electrons, so such a state isn't ruled out.", "The remaining notes are on the crystal's structure and ground state.", "Another structure of this formula, one from the Materials Project in space group Pbcn, lies 63 meV per atom below the crystal."]}, "run_times": {"this_property": ["Our DFT code, r²SCAN DFPT permittivity and Born charges with their ground state (8 atoms, 135 k-points, further k-points of its own for the field's response): 23 s on 16 vCPUs (AMD EPYC).", "Our DFT code, RPA@r²SCAN dielectric matrix at one q-point with its ground state (8 atoms, 6 k-points, 1,025 empty bands, 150 eV screening cutoff): 16 s on 16 vCPUs (AMD EPYC).", "Our DFT code, DD-RSH-CAM single point (8 atoms, 80 k-points): 47 s on 16 vCPUs (Intel Xeon).", "Our DFT code, r²SCAN single point (8 atoms, 80 k-points): 17 s on 4 vCPUs (AMD EPYC 7R43).", "Our DFT code, HSE06 single point (8 atoms, 80 k-points): 35 s on 16 vCPUs (AMD EPYC).", "Our DFT code, r²SCAN single point with band energies (8 atoms, 240 k-points, bands at 4 k-points): 17 s on 4 vCPUs (AMD EPYC).", "Our DFT code, r²SCAN DFPT Γ-point phonons, permittivity and Born charges with their ground state (8 atoms, 135 k-points, further k-points of its own for the field's response): 34 s on 16 vCPUs (AMD EPYC).", "pydefect, finite-size charge corrections, 4 runs: 2 to 3 s each on 4 vCPUs, summing to 9 s.", "Its runs, timed or not, include those on the perfect crystal, and the semilocal search for the defect's structures."]}}